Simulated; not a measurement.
{"formula": "Ca2Mg6Sn3", "space_group": "P-62m", "property": "Mössbauer parameters", "of": {"nucleus": "119Sn"}, "method": {"name": "r²SCAN", "program": "dft", "known_error": "In our tests its isomer shifts missed 27 measured ones by 0.12 mm/s on average, and its splittings were typically a quarter off, and too large for tin(II)."}, "notes": ["The parameters are for atoms at rest. Velocities are for the γ ray of 23.87 keV. The splitting has the sign of eQVzz, for the excited level's tabulated quadrupole moment Q of −132 mb (Stone, IAEA, INDC(NDS)-0833, 2021).", "The isomer shift is against CaSnO₃ or SnO₂, from the density at the nucleus by a straight line that is fitted to the measured shifts of 27 sites. How well it ranks similar crystals hasn't been tested.", "Spin–orbit coupling is left out, which can move the gradients at and beside Sn. In our tests it moved some heavy elements' by next to nothing, and Bi's in Bi₂Se₃ by over half."], "values": {"sites": {"Sn": {"isomer_shift_mm_per_s": 1.91, "quadrupole_splitting_mm_per_s": -0.56, "Vzz_1e21_V_per_m2": 6.35, "asymmetry": 0.59, "Vzz_axis": "at right angles to c"}}}, "structure": {"cell": {"a": 8.549, "c": 4.677}, "sites": [["Ca", "2c", "1/3", "2/3", 0], ["Mg", "3f", 0.2009, 0, 0], ["Mg", "3g", 0.7151, 0, 0.5], ["Sn", "3g", 0.3837, 0, 0.5]], "relaxed_in": "r²SCAN", "starting_structure": "a calculated one from the Alexandria database"}, "ground_state": {"method": "r²SCAN", "program": "dft", "energy_above_hull_meV_per_atom": 108, "magnetic_order": "none"}, "notes_on_the_results": {"notes": ["By Löwdin's projections, Sn's valence shell holds 1.66 s and 4.15 p electrons, of which the p orbital along the axis of Vzz holds 1.31 electrons, and the two across it 1.42 each on average. These counts move charge from anions to cations, so they compare only between sites with like neighbours, and to about 0.03 electron. In our tests an imbalance of under 0.2 electron followed the gradient poorly. In a few test crystals an s electron was worth about +3.6 mm/s of shift, and a p electron −0.4."]}, "run_times": {"this_property": ["r²SCAN single point with electric field gradients (11 atoms, 896 k-points): 28 s on 16 vCPUs (Intel Xeon).", "r²SCAN single point with electric field gradients (11 atoms, 396 k-points): 44 s on 4 vCPUs (Intel Xeon).", "r²SCAN single point (11 atoms, 396 k-points): 53 s on 4 vCPUs (Intel Xeon).", "Together these used 14 vCPU-minutes."]}}